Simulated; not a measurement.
{"formula": "YCoO3", "space_group": "Pnma", "property": "point defect", "of": {"defect": "N on O's site", "site": ["O", "8d", 0.2, 0.5488, 0.6945]}, "method": {"name": "HSE06 supercell at one k-point, with the atoms held where r²SCAN left them after a search in PBEsol, and corrected for its size", "program": "VASP 6.6.1, with our DFT code for the band gap and the permittivities, and pydefect 0.10.1 for the correction"}, "notes": ["Charges from +1 to −1 were calculated, in a supercell of 80 atoms whose images lie 10.3 Å apart. There, at one mean-value k-point, away from Γ, VASP relaxed nine defect structures with PBEsol, and then, with r²SCAN, the best at each charge that the defect held. A relaxation stops, often at its first step in the second functional, once it is predicted to gain under 4 meV more in the first or 8 meV in the second, and that gain is counted. One that runs out of steps may have up to 50 meV left. The size correction (after Kumagai and Oba) uses a static permittivity of 16.7 to 17.5 by axis. Of two sites it is on the one that is lowest at a charge of −1, by 0.04 eV in PBEsol. Its other charges were started only there, and on another site its levels may differ.", "Only the nearest neighbours are listed, so longer bonds may be left out. The host's Co may turn high-spin beside a defect, which wasn't sought, so lower states may have been missed.", "HSE06 may make the gap of a non-magnetic compound of Co far too wide, as it does pyrite's by over 1 eV, so levels may lie nearer one edge or both than is given.", "The remaining notes are on the crystal's structure and ground state.", "A real form can lie above another if it is made at high pressure or temperature. DFT can also misrank two forms, as r²SCAN puts rutile above anatase, and hcp Co above bcc."], "caution": "Some of these results are doubtful; see the notes after them.", "values": {"host_band_gap_eV": 3.17, "stable_charges": null, "transition_levels": [{"charges": "+1/0", "above_valence_band_eV": null, "below_conduction_band_eV": null}, {"charges": "0/-1", "above_valence_band_eV": 2.15, "below_conduction_band_eV": 1.02}]}, "structure": {"cell": {"a": 5.413, "b": 7.358, "c": 5.131}, "sites": [["Y", "4c", 0.0697, 0.25, 0.4816], ["Co", "4a", 0, 0, 0], ["O", "4c", 0.4739, 0.25, 0.5968], ["O", "8d", 0.2, 0.5488, 0.6945]], "relaxed_in": "r²SCAN", "starting_structure": "a calculated one from the Materials Project"}, "ground_state": {"method": "r²SCAN", "program": "our DFT code", "energy_above_hull_meV_per_atom": 14, "magnetic_order": "none"}, "notes_on_the_results": {"notes": ["VASP then ran HSE06 on three of the defect's structures and on the perfect cell, with the atoms held. Those are the states that were stable in r²SCAN or might become so, and the hybrid hasn't tested any other charge. The valence-band top is the perfect cell's highest level, moved by r²SCAN's step from its k-point to the true top, and the gap of 3.2 eV is HSE06's by our DFT code.", "At a charge of +1 it was run only without spin, and against the next charge, which has spin, HSE06 puts it over 1 eV higher than r²SCAN does. So a lower state there, or another stable charge, may have been missed, and its levels aren't settled.", "As the Fermi level rises through the gap, the defect's charge seems to go from +1 to 0, then −1. (+1/0) isn't settled, and came out 0.41 eV above the valence-band top and 2.76 eV below the conduction-band bottom. (0/−1) lies 2.15 eV above the valence-band top and 1.02 eV below the conduction-band bottom.", "Counting from the valence-band top, the study from r²SCAN's energies, in the same gap, has (+1/0) at 1.50 eV; (0/−1) at 2.63 eV.", "At a charge of −1, it has 2 Co at 1.89 Å and 3 Y at 2.24 to 2.51 Å, where O had 2 Co at 1.94 Å and 3 Y at 2.27 to 2.55 Å. At a charge of 0, with one unpaired electron and 58% of the atoms' spin on one N, it has 2 Co at 1.83 Å and 3 Y at 2.31 to 2.60 Å, where O had 2 Co at 1.94 Å and 3 Y at 2.27 to 2.55 Å. At a charge of +1, it has 2 Co at 1.78 Å and 3 Y at 2.33 to 2.65 Å, where O had 2 Co at 1.94 Å and 3 Y at 2.27 to 2.55 Å.", "At a charge of 0, HSE06 leaves a force of 0.8 eV/Å, net of any in the perfect cell, on an atom, so that state might gain up to some tenths of an eV by relaxing.", "Not every starting structure settled in the search for a distortion that traps a hole at a charge of −1, so a lower state at a charge of 0 may have been missed.", "The remaining notes are on the crystal's structure and ground state.", "The crystal lies 14 meV per atom above another structure of this formula, one from our own calculations in space group P2_1/m.", "At its size, the gap in r²SCAN is typically 20 to 40% too narrow, by our tests, and can be under half the real one."], "on_the_method": {"known_error": "Only two deep acceptors' levels were checked, which were 0.06 and 0.13 eV deeper than measured."}}, "run_times": {"this_property": ["Our DFT code, r²SCAN single point, 2 runs (20 atoms): 9 s (54 k-points) and 15 s (200 k-points) on 4 vCPUs (AMD EPYC).", "Our DFT code, HSE06 single point with band energies (20 atoms, 90 k-points, bands at 4 k-points): 3.4 min on 16 vCPUs (AMD EPYC).", "Our DFT code, r²SCAN single point with band energies (20 atoms, 96 k-points, bands at 4 k-points): 21 s on 4 vCPUs (AMD EPYC).", "Our DFT code, r²SCAN DFPT Γ-point phonons, permittivity and Born charges with their ground state (20 atoms, 120 k-points, further k-points of its own for the field's response): 3.2 min on 16 vCPUs (AMD EPYC).", "pydefect, finite-size charge corrections, 11 runs: 2 to 4 s each on 4 vCPUs, summing to 28 s.", "Its runs, timed or not, include those on the perfect crystal, and the semilocal search for the defect's structures."]}}